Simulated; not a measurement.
{"material": "Pm-3m LaMg(100) on P4/mmm FeNi(001)", "family": "joints between two conductors", "design": {"substrate": "FeNi", "film": "LaMg", "fit": 1}, "method": "One abrupt interface between two stoichiometric slabs in vacuum, at 0 K, with the film strained to the substrate. Indices are on the axes of each space group's standard setting. Each crystal was relaxed beforehand in r²SCAN+rVV10 in VASP. The learned potential PET-MAD ranked its faces and endings, and with D3 chose the arrangement, and but for magnetic metals and some other magnets set the film's thinning and inner displacements and each slab's far face, which DFT holds as they are. r²SCAN+rVV10 in our DFT code (PAW, 480 eV, dipole correction) relaxed up to 6 Å on each side of the interface, and the same atoms of each slab alone, for up to three pairs of endings. The values are those of the pair with the highest work of separation less the cost of its two cuts, which is the potential's less what the bare slabs gain in DFT.", "check_against_measurements": {"summary": "The works were compared with published values for 30 pairs. The 6 pairs of solid elements, whose values rest on estimated surface energies, were 0.27 J/m² off (root mean square), but the 24 of a metal on a carbide, nitride or boride, mostly measured as liquid drops and then raised by 28% (the median by which the solid metals' calculated surface energies exceed their liquids' measured surface tensions), were 1.3 J/m² too high on average, and their differences hardly beat predicting none (1.15 against 1.26 J/m²). The work functions of 41 faces, nearly all of elements, were 0.31 eV off, and 0.11 eV too low on average. Works between other compounds, and the distance, are unchecked. About a fifth of the library was added after this comparison: most of its magnets, ordered alloys and semimetals, every crystal of over 24 atoms, and those with Pr, Nd or a noble gas.", "properties": {"work of separation": {"bar": "missed, with an error in a change of 1.18 J/m², against a bar of 0.45 and 1.44 for predicting no change", "least_change_taken_as_resolved": "1.45 J/m²"}, "contact potential": {"bar": "missed, with an error in a change of 0.41 eV, against a bar of 0.30 and 0.82 for predicting no change", "least_change_taken_as_resolved": "0.45 eV"}}}, "warnings": ["r²SCAN often makes a magnetic metal's moments too large, as it may FeNi's.", "Nothing tests how far the two crystals would react in time, or whether this interface could be grown. Other faces, endings or oxygen contents can give very different values."], "substrate": {"formula": "FeNi", "space_group": "P4/mmm", "lattice_lengths_A": [2.498, 2.498, 3.536], "face": "(001)", "cells_in_the_ending": 1, "outer_planes_before_relaxing": "Ni, Fe at 1.8 Å", "on_the_relaxed_bare_face": "each element's outermost atom lies at a depth of 0.0 Å for Ni and 1.7 Å for Fe", "bare_work_function_eV": 4.54}, "film": {"formula": "LaMg", "space_group": "Pm-3m", "lattice_lengths_A": [3.963, 3.963, 3.963], "face": "(100)", "cells_in_the_ending": 1, "outer_planes_before_relaxing": "La, Mg at 2.0 Å", "on_the_relaxed_bare_face": "each element's outermost atom lies at a depth of 0.0 Å for La and 1.9 Å for Mg", "note": "The lattice lengths are the unstrained crystal's, and the bare levels the strained film's.", "bare_work_function_eV": 2.53}, "fit": "2 cells of LaMg(100) on 5 of FeNi(001), with [01-1] along [120], in 31.2 Å² and 52 atoms; the film is strained by −0.4% and −0.4% in the plane and +0.5% along its normal", "values": {"work_of_separation_J_per_m2": 3.06, "shortest_distance_across_A": 2.5, "contact_potential_eV": -2.01}, "standard_errors": {"work_of_separation_J_per_m2": 0.44, "contact_potential_eV": 0.34, "shortest_distance_across_A": 0.18}, "definitions": {"work_of_separation_J_per_m2": "The energy to part the interface into two relaxed slabs, with the film still strained.", "shortest_distance_across_A": "The shortest distance between an atom of the substrate and one of the film.", "contact_potential_eV": "The film's work function less the substrate's, on the bare faces that join.", "standard_errors": "Rough allowances for tied endings, a field in a slab, charge in r²SCAN's bands or a semimetal's gap on the k-mesh. They aren't statistical, and leave out the method's own error."}, "search": ["the learned potential PET-MAD, with D3's dispersion, relaxed 32 placings of 4 pairs of endings, and has a work of separation of 3.19 J/m² for this one", "FeNi ends, before relaxing and in one cell of its face, in Ni, Fe at 1.8 Å", "LaMg ends, before relaxing and in one cell of its face, in La, Mg at 2.0 Å", "the potential has no spin, and was given Cr in place of Fe", "in the search, magnetic FeNi kept its bulk's structure throughout"], "other_endings": ["in the same DFT with FeNi ending in Fe, Ni at 1.8 Å, which ranks 0.55 J/m² behind: contact potential −2.29 eV and work of separation 2.53 J/m², with a bare work function of 4.82 eV for FeNi and La–Fe nearest across (its joined cell's furthest atom, of Fe, moved 0.22 Å)", "in the same DFT with FeNi ending in Fe, Ni at 1.8 Å and LaMg ending in Mg, La at 2.0 Å, which ranks 0.88 J/m² behind: contact potential −1.32 eV and work of separation 2.19 J/m², with a bare work function of 4.82 eV for FeNi, a bare work function of 3.50 eV for LaMg and Mg–Fe nearest across (its joined cell's furthest atom, of Mg, moved 0.89 Å; less sure, for a slab that may have changed form)", "another pair of endings ties with the first, in this ranking or in the potential's alone, so its values could have come first"], "bonding": "shortest distance across 2.50 Å (La–Ni, the film's atom first); contacts within 1.17 times their covalent radii and 0.7 Å of both atoms' shortest: La–Ni 12.8 per nm² at 2.50–2.52 Å", "magnetism": ["bulk FeNi is ferromagnetic, with 2.9 µB on Fe and 0.7 µB on Ni and 3.5 µB for each formula unit, which came lowest from 10 collinear starts in VASP's r²SCAN before it was relaxed, by 135 meV for each magnetic atom; longer and non-collinear orders weren't tried, and the real crystal's may differ", "in our DFT code's spheres, which differ from VASP's, its magnetic atoms nearest the interface have 0.4 to 0.6 µB on Ni, against 0.8 µB on Ni at the bare face; inside the slab they have 0.7 µB on Ni and 2.9 µB on Fe", "with spins started as in the bulk, the joined cell has 68.3 µB, and its parts 71.4"], "moments_of_the_structures_atoms_bohr_magnetons": [3.06, 0.76, 2.93, 0.74, 2.92, 0.78, 2.91, 0.39, 3.06, 0.76, 2.93, 0.74, 2.92, 0.78, 2.91, 0.38, 3.07, 0.76, 2.93, 0.74, 2.93, 0.78, 2.94, 0.39, 3.06, 0.76, 2.93, 0.74, 2.92, 0.78, 2.91, 0.38, 3.06, 0.76, 2.93, 0.73, 2.92, 0.77, 2.91, 0.63, -0.0, 0.12, -0.0, -0.16, -0.03, -0.06, -0.0, 0.12, -0.0, -0.16, -0.04, -0.06], "structure": {"cell_A": [[2.498, 4.996, 0.0], [-4.996, 2.498, 0.0], [0.0, 0.0, 38.4]], "symbols": "Fe Ni Fe Ni Fe Ni Fe Ni Fe Ni Fe Ni Fe Ni Fe Ni Fe Ni Fe Ni Fe Ni Fe Ni Fe Ni Fe Ni Fe Ni Fe Ni Fe Ni Fe Ni Fe Ni Fe Ni Mg La Mg La Mg La Mg La Mg La Mg La", "substrate_atoms": 40, "positions_from_the_learned_potential_A": [[-1.25, 3.75, 6.9], [-2.5, 2.5, 8.66], [-1.25, 3.75, 10.43], [-2.5, 2.5, 12.2], [-1.25, 3.75, 13.97], [-2.5, 2.5, 15.73], [-1.25, 3.75, 17.5], [-2.5, 2.5, 19.27], [-1.25, 6.24, 6.9], [-2.5, 5.0, 8.66], [-1.25, 6.24, 10.43], [-2.5, 5.0, 12.2], [-1.25, 6.24, 13.97], [-2.5, 5.0, 15.73], [-1.25, 6.24, 17.5], [-2.5, 5.0, 19.27], [-3.75, 3.75, 6.9], [0.0, 0.0, 8.66], [-3.75, 3.75, 10.43], [0.0, 0.0, 12.2], [-3.75, 3.75, 13.97], [0.0, 0.0, 15.73], [-3.75, 3.75, 17.5], [0.0, 0.0, 19.27], [1.25, 3.75, 6.9], [-0.0, 2.5, 8.66], [1.25, 3.75, 10.43], [-0.0, 2.5, 12.2], [1.25, 3.75, 13.97], [-0.0, 2.5, 15.73], [1.25, 3.75, 17.5], [-0.0, 2.5, 19.27], [-1.25, 1.25, 6.9], [-0.0, 5.0, 8.66], [-1.25, 1.25, 10.43], [-0.0, 5.0, 12.2], [-1.25, 1.25, 13.97], [-0.0, 5.0, 15.73], [-1.25, 1.25, 17.5], [-0.0, 5.0, 19.27], [0.03, 5.0, 31.5], [-2.47, 6.25, 29.52], [0.03, 5.0, 27.52], [-2.47, 6.25, 25.57], [0.04, 5.0, 23.61], [-2.46, 6.24, 21.44], [-3.72, 3.75, 31.5], [-1.22, 2.5, 29.52], [-3.72, 3.75, 27.52], [-1.23, 2.5, 25.57], [-3.73, 3.75, 23.64], [-1.23, 2.51, 21.45]], "relaxed_positions_A": [[-1.25, 3.75, 6.9], [-2.5, 2.5, 8.66], [-1.25, 3.75, 10.43], [-2.5, 2.5, 12.2], [-1.25, 3.75, 13.97], [-2.5, 2.5, 15.74], [-1.22, 3.75, 17.51], [-2.55, 2.51, 19.22], [-1.25, 6.24, 6.9], [-2.5, 5.0, 8.66], [-1.25, 6.24, 10.43], [-2.5, 5.0, 12.2], [-1.25, 6.24, 13.97], [-2.5, 5.0, 15.74], [-1.25, 6.21, 17.51], [-2.51, 4.94, 19.22], [-3.75, 3.75, 6.9], [0.0, 0.0, 8.66], [-3.75, 3.75, 10.43], [0.0, 0.0, 12.2], [-3.75, 3.75, 13.97], [-0.0, -0.0, 15.74], [-3.75, 3.75, 17.47], [0.01, 0.05, 19.22], [1.25, 3.75, 6.9], [0.0, 2.5, 8.66], [1.25, 3.75, 10.43], [0.0, 2.5, 12.2], [1.25, 3.75, 13.97], [-0.0, 2.5, 15.74], [1.25, 3.78, 17.5], [0.05, 2.49, 19.22], [-1.25, 1.25, 6.9], [0.0, 5.0, 8.66], [-1.25, 1.25, 10.43], [0.0, 5.0, 12.2], [-1.25, 1.25, 13.97], [-0.0, 5.0, 15.72], [-1.28, 1.25, 17.51], [0.0, 5.0, 19.36], [0.03, 4.99, 31.49], [-2.47, 6.25, 29.5], [0.03, 5.0, 27.5], [-2.47, 6.25, 25.52], [0.03, 5.0, 23.57], [-2.47, 6.25, 21.37], [-3.72, 3.75, 31.49], [-1.22, 2.5, 29.5], [-3.72, 3.75, 27.5], [-1.22, 2.5, 25.52], [-3.72, 3.75, 23.62], [-1.22, 2.5, 21.37]], "largest_force_eV_per_A": 0.067}, "run_times": ["structure search with the learned potential PET-MAD and D3 (52 atoms): 87 s on 16 vCPUs (AMD EPYC).", "r²SCAN+rVV10 relaxation of a slab in our DFT code, 5 runs (40 to 52 atoms): 91 to 1,523 s each on 16 vCPUs (Intel Xeon).", "r²SCAN+rVV10 single point of a slab in our DFT code, 5 runs (40 to 52 atoms): 20 to 1,235 s each on 16 vCPUs (AMD EPYC, Intel Xeon).", "r²SCAN+rVV10 relaxation of a slab in our DFT code, 2 runs (12 atoms): 41 to 55 s each on 16 vCPUs (Intel Xeon).", "r²SCAN+rVV10 single point of a slab in our DFT code, 2 runs (12 atoms): 35 to 42 s each on 16 vCPUs (Intel Xeon)."]}